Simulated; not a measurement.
{"formula": "Ti3Te", "space_group": "Pm-3m", "property": "Bader charges", "method": {"name": "r²SCAN, with Bader's analysis of the density", "program": "our DFT code", "known_error": "In our tests on over 100 crystals, our DFT code's and VASP's mean charges of an element differed by 0.01 e in the median, and by about 0.3 e at most, in perchlorates, where our DFT code's match a calculation with all the electrons."}, "notes": ["A Bader charge is not an oxidation state: in a salt it's usually smaller, and in an alloy it also counts how the atoms share the space.", "Our own script averages the atoms' charges, and gives any maximum of the density on a bond between two like atoms of a non-metal or metalloid to those atoms.", "Electrons between the atoms, as in an electride, count as an atom's unless the density has a maximum there.", "The values leave out spin–orbit coupling."], "caution": "The crystal's structure or ground state is in some doubt; see the notes after the results.", "values": {"mean_charges_e": {"Ti": 0.57, "Te": -1.7}, "mean_basin_volumes_Å3": {"Ti": 14.1, "Te": 28.4}}, "structure": {"cell": {"a": 4.138}, "sites": [["Ti", "3c", 0, 0.5, 0.5], ["Te", "1a", 0, 0, 0]], "relaxed_in": "r²SCAN", "starting_structure": "a calculated one from the Open Quantum Materials Database"}, "ground_state": {"method": "r²SCAN", "program": "our DFT code", "energy_above_hull_meV_per_atom": 114, "magnetic_order": "antiferromagnetic"}, "notes_on_the_results": {"notes": ["The remaining notes are on the crystal's structure and ground state.", "Another structure of this formula, one built by analogy with a form of Zr₃Te, in space group I-4, lies 89 meV per atom below the crystal.", "DFT often gives a metal weak moments that the real one lacks, so this one's may not be real."]}, "run_times": {"this_property": ["Our DFT code, r²SCAN single point with Bader charges (8 atoms, 12×12×12 k-mesh, spin-polarised): 82 s on 16 vCPUs (Intel Xeon)."]}}